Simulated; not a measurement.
{"formula": "CaZn2N2", "space_group": "P-3m1", "property": "relaxed structure and ground state", "method": {"name": "r²SCAN", "program": "ABINIT 10.8.3", "in_general": "The crystal is relaxed with density functional theory in ABINIT, a plane-wave PAW code, using r²SCAN, a meta-GGA functional, with spin. DFT starts from a learned potential's guess (PET-MAD or PET-OMat) where that lies near the starting structure, and from the starting structure too where the guess goes far. A few collinear magnetic orders are tried wherever a moment survives, and the relaxation keeps the starting symmetry unless such an order lowers it. All this is at 0 K, for perfectly ordered crystals, without zero-point energy, spin–orbit coupling, a Hubbard U or long-range dispersion forces. ABINIT's PAW files are the JTH set, which was made with PBE.", "caveats": ["With this program's PAW files, the formation energies of some oxides, nitrides and fluorides lay 0.04 to 0.07 eV per atom from another program's in tests."]}, "values": {"volume_Å3_per_atom": 12.28, "density_g_per_cm3": 5.38, "formation_energy_eV_per_atom": -0.534, "band_gap_eV": 1.11, "least_direct_gap_eV": 1.11, "magnetic_order": "none"}, "structure": {"cell": {"a": 3.445, "c": 5.976}, "sites": [["Ca", "1a", 0, 0, 0], ["Zn", "2d", "1/3", "2/3", 0.3619], ["N", "2d", "1/3", "2/3", 0.7385]], "relaxed_in": "r²SCAN", "starting_structure": "a calculated one from the Materials Project", "before_relaxation": {"space_group": "P-3m1", "cell": {"a": 3.446, "c": 5.99}, "sites": [["Ca", "1a", 0, 0, 0], ["Zn", "2d", "1/3", "2/3", 0.362], ["N", "2d", "1/3", "2/3", 0.7384]]}}, "notes_on_the_results": {"notes": ["Relaxed CaZn₂N₂: space group P-3m1, 5 atoms in the primitive cell, 12.28 Å³ per atom, 5.38 g/cm³", "Neighbours: Ca has 6 N at 2.53 Å and 6 Zn at 2.94 Å [CaN₆ octahedron, angles 86 to 94°]. Zn has 4 N (3 at 2.08 and 1 at 2.25 Å), 3 Zn at 2.58 Å and 3 Ca at 2.94 Å [ZnN₄ tetrahedron]. N has 4 Zn (3 at 2.08 and 1 at 2.25 Å) and 3 Ca at 2.53 Å. The shortest Ca–Ca distance is 3.44 Å.", "Formation energy: −0.534 eV per atom, from fcc Ca (space group Fm-3m), hcp Zn (space group P6_3/mmc) and N₂ molecules.", "Magnetism: no moments survive from a start with parallel spins.", "Band gap (r²SCAN): 1.11 eV, direct, at Γ."]}, "run_times": {"this_calculation": ["ABINIT, r²SCAN single point, 2 runs (5 atoms): 49 s (375 k-points) and 53 s (81 k-points, spin-polarised, light settings) on 16 vCPUs.", "The learned potential PET-OMat, finite-difference Hessian to precondition DFT's relaxation (5 atoms): 12 s on 4 vCPUs (Intel Xeon).", "ABINIT, r²SCAN relaxation (5 atoms, 81 k-points, 2 steps): 53 s on 16 vCPUs (AMD EPYC).", "ABINIT, r²SCAN single point with band energies (5 atoms, 196 k-points, bands at 120 k-points): 67 s on 16 vCPUs (Intel Xeon).", "Together these used 60 vCPU-minutes."]}}